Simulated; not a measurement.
{"formula": "AgBiCr2O8", "space_group": "P-3m1", "property": "relaxed structure and formation energy", "method": {"name": "r²SCAN", "program": "dft", "known_error": "On oxides and halides in our tests, it missed measured formation enthalpies by 0.07 eV per atom and volumes by 1% on average. Its competing phases and elements may have used one too. Put on one zero, their energies agreed within 0.13 meV per atom in nine of ten, but about one magnetic run in fifty ended in another state."}, "notes": ["A learned potential took the relaxation's first steps, and DFT finished it. No distortion of lower symmetry was looked for, except any that an order of spins or orbitals brings, so the crystal may be unstable against one.", "The values with spin–orbit coupling rest on a further run, with no atom moved. All the others leave it out. In our tests on four compounds of Pb, formation energies lay 0.12 eV per atom below measured enthalpies on average without the coupling, and 0.03 below with it.", "The hull is built from a list of measured and predicted phases of these elements, in the same method. Most of those were relaxed by a learned potential and then loosely by DFT, which in a few left the potential's cell as it was.", "In our tests the cohesive energies of 22 transition metals missed by 0.4 eV per atom on average, and a compound carries its elements' errors in proportion.", "Without spin–orbit coupling, which lowers free atoms of Tl, Pb, Bi and Po, the cohesive energy is too high.", "A label such as O1 counts that element's sites, in the structure's order.", "The gap in r²SCAN is typically 20 to 30% too narrow, by our tests.", "With spin–orbit coupling a gap in r²SCAN is usually too narrow, so it needn't be nearer the real one than the gap without."], "values": {"formation_energy_eV_per_atom": -1.483, "energy_above_hull_meV_per_atom": 53, "cohesive_energy_eV_per_atom": 4.39, "band_gap_eV": 1.86, "gap_is_direct": false, "least_direct_gap_eV": 1.94, "density_g_per_cm3": 4.77, "volume_Å3_per_atom": 15.91, "magnetic_order": "none", "formation_energy_with_spin_orbit_eV_per_atom": -1.435, "band_gap_with_spin_orbit_eV": 1.7, "least_direct_gap_with_spin_orbit_eV": 1.78, "dimensions_of_bonding": 3, "is_polar": false, "nearest_neighbours_Å": {"Cr–O": 1.58, "Bi–O": 2.32, "Ag–O": 2.5}, "neighbours": {"Ag": "6 O at 2.50 Å", "Bi": "6 O at 2.32 Å [BiO₆ octahedron, angles 81 to 99°]", "Cr": "4 O (1 at 1.58 and 3 at 1.67 Å) [CrO₄ tetrahedron]", "O1": "1 Cr at 1.58 Å", "O2": "1 Cr at 1.67 Å, 1 Bi at 2.32 Å and 1 Ag at 2.50 Å"}, "shortest_distances_of_other_pairs_Å": {"Ag–Bi": 3.32, "Ag–Cr": 3.56, "Bi–Cr": 3.91}, "lowest_mixture_of_other_formulas": [{"formula": "Bi2Cr4O15", "space_group": "P-1", "share_of_atoms": 0.613, "formation_energy_eV_per_atom": -1.683}, {"formula": "Ag2CrO4", "space_group": "Pnma", "share_of_atoms": 0.292, "formation_energy_eV_per_atom": -1.17, "structure_is_from": "the Materials Project"}, {"formula": "Bi6Cr2O15", "space_group": "Ccc2", "share_of_atoms": 0.096, "formation_energy_eV_per_atom": -1.559, "structure_is_from": "the Materials Project"}], "energy_above_that_mixture_meV_per_atom": 39}, "measured": ["Measured on Cr2AgBiO8 (I-4): volume 12.94 Å³/atom (diffraction)."], "structure": {"cell": {"a": 5.76, "c": 6.642}, "sites": [["Ag", "1a", 0, 0, 0], ["Bi", "1b", 0, 0, 0.5], ["Cr", "2d", "1/3", "2/3", 0.1905], ["O", "2d", "1/3", "2/3", 0.9528], ["O", "6i", 0.1745, 0.8255, 0.2702]], "relaxed_in": "r²SCAN", "before_relaxation": {"source": "a calculated one from the Alexandria database", "space_group": "P-3m1", "cell": {"a": 5.861, "c": 6.756}, "sites": [["Ag", "1a", 0, 0, 0], ["Bi", "1b", 0, 0, 0.5], ["Cr", "2d", "1/3", "2/3", 0.1967], ["O", "2d", "1/3", "2/3", 0.9592], ["O", "6i", 0.1744, 0.8256, 0.2748]]}}, "notes_on_the_results": {"notes": ["Through its 6 O, Ag shares faces with 2 Bi, and corners with 6 Cr. Through its 6 O, Bi shares faces with 2 Ag, and corners with 6 Cr. Through its 4 O, Cr shares corners with 3 Ag and 3 Bi.", "The formation energy is relative to fcc Ag, rhombohedral Bi, antiferromagnetic bcc Cr and O₂ molecules.", "The crystal lies 53 meV per atom above another structure of this formula, a measured one (COD 2105338) in space group I-4. That structure has a formation energy of −1.536 eV per atom and 12.5 Å³ per atom, and is listed with 12 atoms in its primitive cell. On its own mesh of k-points, that structure's gap is 1.6 eV in r²SCAN.", "No moments survive from a start with parallel spins.", "The band gap is indirect, from Γ to L. The least direct gap lies at L."]}, "run_times": {"relaxation_and_ground_state": ["The learned potential PET-OMat, first guess at the structure, which DFT may not use (12 atoms): 13 s on 4 vCPUs (AMD EPYC).", "r²SCAN single point, 3 runs (12 atoms): from 6 s (36 k-points) to 15 s (288 k-points) on 4 vCPUs (AMD EPYC), summing to 31 s.", "r²SCAN relaxation (12 atoms, 4×4×4 k-mesh, 6 steps): 14 s on 4 vCPUs (AMD EPYC).", "r²SCAN single point with band energies, 3 runs (12 atoms, 4×4×4 k-mesh): from 11 s (bands at 30 k-points) to 20 s (bands at 75 k-points) on 4 vCPUs (AMD EPYC), summing to 43 s.", "r²SCAN+SOC single point with band energies, 2 runs (12 atoms, 36 k-points): 8 s (bands at 10 k-points) and 10 s (with a search for the band edges over many further k-points) on 16 vCPUs (AMD EPYC).", "Together these used 12 vCPU-minutes."]}}